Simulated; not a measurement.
{"formula": "HfV2Ga4", "space_group": "I4/mmm", "property": "Bader charges", "method": {"name": "r²SCAN, with Bader's analysis of the density", "program": "our DFT code", "known_error": "In our tests on over 100 crystals, our DFT code's and VASP's mean charges of an element differed by 0.01 e in the median, and by about 0.3 e at most, in perchlorates, where our DFT code's match a calculation with all the electrons."}, "notes": ["A Bader charge is not an oxidation state: in a salt it's usually smaller, and in an alloy it also counts how the atoms share the space.", "Our own script averages the atoms' charges, and gives any maximum of the density on a bond between two like atoms of a non-metal or metalloid to those atoms.", "Electrons between the atoms, as in an electride, count as an atom's unless the density has a maximum there.", "The values leave out spin–orbit coupling."], "caution": "The crystal's structure or ground state is in some doubt; see the notes after the results.", "values": {"mean_charges_e": {"Hf": 1.43, "V": 0.72, "Ga": -0.72}, "mean_basin_volumes_Å3": {"Hf": 15.3, "V": 11.7, "Ga": 17.2}}, "structure": {"cell": {"a": 6.421, "c": 5.206}, "sites": [["Hf", "2a", 0, 0, 0], ["V", "4d", 0, 0.5, 0.25], ["Ga", "8h", 0.3031, 0.3031, 0]], "relaxed_in": "r²SCAN", "starting_structure": "a calculated one from the Materials Project"}, "ground_state": {"method": "r²SCAN", "program": "our DFT code", "energy_above_hull_meV_per_atom": 0, "magnetic_order": "antiferromagnetic"}, "notes_on_the_results": {"notes": ["The remaining notes are on the crystal's structure and ground state.", "Only some starts reach its moments, and DFT often gives such a metal moments that the real one lacks, so this one's may not be real."]}, "run_times": {"this_property": ["Our DFT code, r²SCAN single point with Bader charges (14 atoms, 432 k-points, spin-polarised): 19 s on 16 vCPUs (AMD EPYC)."]}}